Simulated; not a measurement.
{"formula": "YPdGa", "space_group": "Pnma", "property": "phonon-limited electrical resistivity", "method": {"name": "Harmonic phonons and their coupling to the electrons by linear response in r²SCAN, without spin–orbit coupling, and then the Boltzmann equation, whose result our own script scales to the converged plasma energy", "program": "dft", "known_error": "In our tests it gave 0.35 to 1.6 times the measured resistivities of 37 compounds, and typically 0.85 times."}, "notes": ["The mesh of phonons stands for a supercell 12 Å wide. The electrons' smearing of 0.4 eV, with which the phonons were calculated, can hide a weak charge-density wave. For the sums over the Fermi surface, the phonons and their coupling were interpolated onto a much denser mesh.", "The resistivity that is given without an axis is the inverse of the conductivity's mean over directions, the mean free path is a mean too, and the plasma energy a root mean square.", "The mean free path isn't scaled to the converged plasma energy, and its convergence with the mesh for the Fermi surface wasn't checked. With an eighth of the points on the mesh for the Fermi surface, the resistivity comes out within 1%, and the wire's differs by under 1%. The full mesh's density of states is within 3% of the converged one. The phonons' own mesh wasn't refined. At q = (0, 0, 0.5), q = (0, 0.5, 0.5), q = (0.5, 0, 0.5) and q = (0.5, 0.5, 0.5) in the reciprocal axes of the cell that is given, where a distortion would double the primitive cell, the phonons are merely interpolated, so an instability there could be missed.", "In our tests on 20 superconductors, λ in r²SCAN was typically 1.5 times the value inferred from experiment."], "caution": "The crystal's structure or ground state is in some doubt; see the notes after the results.", "structure": {"cell": {"a": 6.986, "b": 4.46, "c": 7.548}, "sites": [["Y", "4c", 0.015, 0.25, 0.2018], ["Pd", "4c", 0.2891, 0.25, 0.9085], ["Ga", "4c", 0.1826, 0.25, 0.5796]], "relaxed_in": "r²SCAN", "starting_structure": "a calculated one from the Materials Project"}, "values": {"resistivity_300K_microohm_cm": 44, "resistivity_by_axis_300K_microohm_cm": {"a": 37, "b": 38, "c": 67}, "resistivity_rise_300K_percent_per_K": 0.35, "resistivity_77K_microohm_cm": 8.7, "resistivity_of_8nm_wire_along_best_of_three_axes_300K_microohm_cm": 49, "current_weighted_mean_free_path_300K_nm": 4.0, "drude_lifetime_300K_fs": 7.7, "electronic_thermal_conductivity_by_wiedemann_franz_300K_W_per_m_K": 17, "plasma_energy_eV": 3.8, "plasma_energy_by_axis_eV": {"a": 4.1, "b": 4.1, "c": 3.1}, "root_mean_square_fermi_speed_1e6_m_per_s": 0.45, "states_of_both_spins_at_fermi_level_per_eV_per_atom": 0.54, "electron_phonon_coupling_lambda": 0.52, "transport_electron_phonon_coupling": 0.53, "phonon_energy_below_which_half_of_the_transport_coupling_lies_meV": 11, "phonon_energy_below_which_half_of_the_resistivity_at_77K_lies_meV": 10}, "ground_state": {"method": "r²SCAN", "program": "dft", "energy_above_hull_meV_per_atom": 0, "magnetic_order": "none"}, "notes_on_the_results": {"notes": ["In μΩ cm, the resistivity is 1207 times the transport coupling, λ_tr, over the square of the plasma energy in eV, times 0.98 for how fully 300 K excites the phonons, and times 1.00 for the rest: the current favours the states that scatter least, and the bands change within kT of the Fermi level. The rise with temperature and the value at 77 K are by Ziman's formula, which at 77 K lay 10 to 80% above the full Boltzmann equation in our tests.", "The wire is a square one along a, the best of three directions at right angles, whose walls scatter every electron diffusely. Wires in other directions may differ: in our two tests on cubic metals, they gave up to 7% more in NiAl, and about twice as much in ReO₃.", "The remaining notes are on the crystal's structure and ground state.", "Learned potentials relaxed some other structures of this formula and put them higher, and DFT didn't calculate them, so one may still be lower."]}, "run_times": {"this_property": ["r²SCAN single point (12 atoms, 54 k-points): 11 s on 4 vCPUs (Intel Xeon).", "r²SCAN single point (12 atoms, 400 k-points): 17 s on 16 vCPUs (Intel Xeon).", "r²SCAN relaxation (12 atoms, 168 k-points, 2 steps): 11 s on 16 vCPUs (Intel Xeon).", "r²SCAN DFPT electron–phonon coupling with its ground state, Boltzmann resistivity and Eliashberg equations (12 atoms, 216 k-points, 8-point q-mesh, 4,096-point fine k- and q-mesh): 97 min on 60 vCPUs (Intel Xeon).", "Together these used 97 vCPU-hours."]}}